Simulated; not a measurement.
{"formula": "Cs4AuHF2", "space_group": "P2/m", "property": "spin–orbit splittings at the band edges", "method": {"name": "r²SCAN with spin–orbit coupling", "program": "dft", "known_error": "In our tests on 11 semiconductors with no atom heavier than tellurium, r²SCAN's split-off energies were typically 5% under the measured ones (in Carrier and Wei, arXiv:cond-mat/0403409), while its gaps are usually too narrow, and its spin splittings have had only one test against measurement (Sakano et al., arXiv:1205.3005)."}, "notes": ["The bands, and so the gap, were made self-consistent with spin–orbit coupling, with no atom moved.", "The crystal has an inversion, which with time reversal keeps every level twofold, so no band's spins are split.", "Coordinates of k are in the reciprocal axes of the conventional cell.", "The remaining notes are on the crystal's structure and ground state.", "In our tests on compounds of Rh, Ir, Pd, Pt or Au with oxygen or a halogen, the gap in r²SCAN+rVV10 was typically 30 to 50% narrower than HSE06's, which may itself be too wide."], "values": {"r²SCAN_gap_without_the_coupling_eV": 2.52, "r²SCAN_gap_with_the_coupling_eV": 2.43, "valence_top_at": "zone-boundary point k = (0.5, 0.5, 0)", "conduction_bottom_at": "zone-boundary point k = (0.5, 0.5, −0.5)", "valence_spin_splitting_meV": 0, "valence_spin_splitting_coefficient_α_eV_Å": 0, "conduction_spin_splitting_meV": 0, "conduction_spin_splitting_coefficient_α_eV_Å": 0}, "structure": {"cell": {"a": 7.719, "b": 4.399, "c": 7.963, "beta": 108.65}, "sites": [["Cs", "2m", 0.2542, 0, 0.7221], ["Cs", "2n", 0.2748, 0.5, 0.2939], ["Au", "1a", 0, 0, 0], ["H", "1e", 0.5, 0.5, 0], ["F", "1f", 0, 0.5, 0.5], ["F", "1g", 0.5, 0, 0.5]], "relaxed_in": "r²SCAN+rVV10", "starting_structure": "a calculated one from the Alexandria database"}, "ground_state": {"method": "r²SCAN+rVV10", "program": "dft", "energy_above_hull_meV_per_atom": 69, "magnetic_order": "none"}, "notes_on_the_results": {"notes": ["Without the coupling, neither edge is a threefold level that lies clear of the other bands, so no split-off energy is given."]}, "run_times": {"this_property": ["r²SCAN single point, 2 runs (8 atoms): 6 s (36 k-points) and 15 s (144 k-points) on 4 vCPUs (Intel Xeon).", "r²SCAN single point with band energies (8 atoms, 36 k-points, bands at 109 k-points): 6 s on 16 vCPUs (Intel Xeon).", "r²SCAN single point with band energies, 2 runs (8 atoms, 36 k-points): 8 s (bands at 10 k-points) and 12 s (bands at 46 k-points) on 4 vCPUs (Intel Xeon).", "r²SCAN+SOC single point with band energies (8 atoms, 36 k-points, with a search for the band edges over many further k-points): 7 s on 16 vCPUs (Intel Xeon).", "Together these used 6.2 vCPU-minutes."]}}